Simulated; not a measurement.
{"material": "amorphous B₀.₈Dy₀.₂O₁.₅ on 4H-SiC", "family": "amorphous insulators on GaN and silicon carbide", "design": {"channel": "4H-SiC", "host": "B", "guest": "Dy", "share": 0.2, "nitrogen": 0}, "what": "one cell of amorphous B₀.₈Dy₀.₂O₁.₅", "formula": "Dy10B40O75", "method": "Quenched from the melt with the learned potential PET-MAD, which also gave the vibrations, and relaxed with its cell in r²SCAN (our DFT code). The gap with vibrations is from one snapshot, so its difference from the gap at rest is noisy. A gap is at Γ. It passes over one filled level for every 20 anions, and up to as many empty ones that are spread over fewer than ten atoms. The optical permittivity is from r²SCAN in VASP.", "check_against_measurements": {"summary": "Barriers for holes were compared with 18 photoemission values from three groups, mostly of simple oxides on GaN. A change of insulator within one group's values was 0.63 eV off, against 1.03 eV for predicting no change, but among the metal oxides alone it was hardly better than predicting no change. Barriers for electrons failed the same check (1.6 eV off, no better than no change), and oxynitrides, the interface's own dipole and the other properties are unchecked.", "properties": {"barrier for holes": {"bar": "missed, with an error in a change of 0.63 eV, where 0.5 was allowed and predicting no change gives 1.03", "least_change_taken_as_resolved": "0.65 eV"}}, "failed": {"barrier for electrons": "an error in a change of 1.63 eV, against a bar of 0.50 and 1.60 for predicting no change"}}, "known_limit": "Against 12 measured cases on GaN and SiC, ten of this method's conduction edges were within about 0.8 eV, as often high as low. MgO's was about 3 eV too low, and that of an oxide of Al and Ti 1.5 eV too high. So a change in the barrier for electrons between insulators was no better than predicting none. Where our DFT code holds a lanthanide's 4f shell in the core, it uses pslibrary's PAW files with an added f projector. That projector was set by agreement with VASP, so a repeat in VASP isn't wholly independent.", "caveats": ["The learned potential treated Dy as Y. DFT has Dy with its 4f shell in the core, so the edges leave out any 4f levels.", "By our own rule, a cell is partly crystallised if its cations' strongest Bragg peak is over half a perfect crystal's. Glassy ones have 0.15 to 0.4 of it, and some lie between.", "The hybrid's gaps of these glasses can miss those of real films by about 2 eV either way. Silica's is 9.9 eV against a measured 8.9 (Afanas'ev and Stesmans, 2000), and MgO's barriers on GaN are 2.3 eV for holes and 0.1 for electrons, against a measured 1.2 and 2.8 (Supardan and colleagues, 2019)."], "quench_ps": 14.1, "partly_crystallised": false, "density_g_cm3": 3.425, "optical_permittivity_zz": 2.523, "gap_ev": {"r2scan": 5.623, "hse06": 6.692, "dielectric_dependent_pbe0": 8.877, "dielectric_dependent_pbe0_with_vibrations": 8.451}, "cations": {"B": {"anions_around": 3.05, "median_bond_angstrom": 1.373}, "Dy": {"anions_around": 6.7, "median_bond_angstrom": 2.325}}, "largest_force_left_ev_angstrom": 0.212, "structure_from_learned_potential": {"lattice_angstrom": [[11.927, 0.0, 0.0], [0.0, 11.927, 0.0], [0.0, 0.0, 11.927]], "sites_fractional": [["O", 0.9564, 0.2564, 0.9709], ["O", 0.9293, 0.6131, 0.1739], ["Dy", 0.7322, 0.7903, 0.2006], ["O", 0.6763, 0.1002, 0.9065], ["B", 0.2229, 0.8376, 0.1891], ["O", 0.3992, 0.2362, 0.7422], ["O", 0.8452, 0.3716, 0.2555], ["B", 0.8331, 0.2285, 0.6367], ["B", 0.9522, 0.4965, 0.4202], ["O", 0.0095, 0.7645, 0.772], ["O", 0.4823, 0.1329, 0.8922], ["O", 0.9911, 0.812, 0.4307], ["B", 0.7023, 0.1016, 0.0195], ["B", 0.0118, 0.7428, 0.5205], ["O", 0.8222, 0.1866, 0.3201], ["B", 0.297, 0.2887, 0.1848], ["O", 0.2624, 0.7454, 0.2511], ["Dy", 0.4796, 0.5848, 0.9603], ["O", 0.3712, 0.0938, 0.3128], ["B", 0.893, 0.2796, 0.3124], ["O", 0.2402, 0.2373, 0.2744], ["O", 0.0144, 0.4555, 0.5098], ["O", 0.8015, 0.149, 0.0513], ["B", 0.5666, 0.5123, 0.6274], ["O", 0.8183, 0.7325, 0.7122], ["O", 0.5971, 0.9188, 0.2446], ["B", 0.547, 0.7099, 0.5659], ["O", 0.8646, 0.8432, 0.8723], ["O", 0.8026, 0.7494, 0.3601], ["O", 0.2889, 0.8696, 0.1014], ["O", 0.0186, 0.5385, 0.3373], ["B", 0.0972, 0.5928, 0.9582], ["B", 0.4846, 0.8592, 0.6852], ["O", 0.3445, 0.7462, 0.8891], ["O", 0.6316, 0.461, 0.955], ["O", 0.4594, 0.4863, 0.6402], ["B", 0.923, 0.9693, 0.1389], ["B", 0.7887, 0.4562, 0.3108], ["O", 0.5906, 0.0849, 0.7297], ["O", 0.6069, 0.6143, 0.5783], ["B", 0.0444, 0.4585, 0.6247], ["O", 0.6452, 0.0971, 0.2921], ["B", 0.2314, 0.7191, 0.8646], ["Dy", 0.5566, 0.39, 0.2428], ["O", 0.4756, 0.4172, 0.4116], ["O", 0.5772, 0.695, 0.2785], ["B", 0.3914, 0.1833, 0.8402], ["O", 0.9772, 0.5098, 0.6996], ["B", 0.8515, 0.2409, 0.0018], ["O", 0.2575, 0.0632, 0.0635], ["B", 0.3655, 0.4018, 0.4381], ["O", 0.6018, 0.6941, 0.083], ["B", 0.3741, 0.8578, 0.8671], ["B", 0.6774, 0.5268, 0.8639], ["O", 0.4829, 0.5588, 0.1634], ["O", 0.1206, 0.5536, 0.1706], ["O", 0.3373, 0.4774, 0.8576], ["O", 0.8276, 0.9381, 0.1867], ["O", 0.1582, 0.6912, 0.9478], ["O", 0.9128, 0.1364, 0.6013], ["O", 0.8759, 0.297, 0.715], ["B", 0.8904, 0.7481, 0.4216], ["B", 0.0246, 0.5645, 0.2246], ["O", 0.5503, 0.7606, 0.462], ["O", 0.7374, 0.229, 0.5828], ["O", 0.6534, 0.439, 0.6365], ["B", 0.0976, 0.7412, 0.7072], ["Dy", 0.8003, 0.5663, 0.6447], ["O", 0.0021, 0.0353, 0.1936], ["O", 0.6968, 0.5041, 0.2718], ["O", 0.917, 0.6724, 0.516], ["Dy", 0.4911, 0.9912, 0.3923], ["Dy", 0.577, 0.297, 0.5382], ["O", 0.4885, 0.7507, 0.6544], ["B", 0.9296, 0.6518, 0.0667], ["B", 0.5534, 0.6466, 0.1726], ["B", 0.0138, 0.1501, 0.571], ["O", 0.3586, 0.8677, 0.381], ["O", 0.3689, 0.372, 0.2011], ["O", 0.1237, 0.8828, 0.214], ["O", 0.2726, 0.2589, 0.0759], ["Dy", 0.9273, 0.3948, 0.8523], ["O", 0.838, 0.4869, 0.4175], ["O", 0.1456, 0.4935, 0.9267], ["B", 0.5444, 0.0538, 0.6308], ["B", 0.8917, 0.7767, 0.7807], ["O", 0.0985, 0.7404, 0.5919], ["B", 0.8973, 0.8439, 0.9795], ["B", 0.5115, 0.7039, 0.3699], ["O", 0.6379, 0.0419, 0.0933], ["O", 0.5158, 0.9404, 0.6105], ["O", 0.3366, 0.3211, 0.5165], ["Dy", 0.1484, 0.3234, 0.4421], ["O", 0.7836, 0.5125, 0.8271], ["O", 0.203, 0.727, 0.7547], ["O", 0.7804, 0.3339, 0.9729], ["O", 0.1724, 0.054, 0.2996], ["O", 0.6019, 0.601, 0.8256], ["O", 0.9953, 0.2831, 0.3555], ["O", 0.5297, 0.115, 0.5373], ["O", 0.3083, 0.5421, 0.0365], ["B", 0.265, 0.4978, 0.9422], ["B", 0.6373, 0.0188, 0.2059], ["B", 0.2648, 0.1216, 0.2945], ["O", 0.9487, 0.9311, 0.03], ["B", 0.2736, 0.1662, 0.0108], ["O", 0.1408, 0.402, 0.6427], ["O", 0.8686, 0.7482, 0.0483], ["O", 0.2906, 0.1791, 0.8988], ["O", 0.1139, 0.1658, 0.5446], ["O", 0.2749, 0.4577, 0.3899], ["O", 0.3998, 0.6709, 0.3627], ["O", 0.6152, 0.3144, 0.0879], ["B", 0.3373, 0.7696, 0.3383], ["B", 0.5816, 0.1049, 0.8431], ["O", 0.4498, 0.8898, 0.7895], ["O", 0.323, 0.9428, 0.9221], ["B", 0.7092, 0.1904, 0.3254], ["B", 0.6744, 0.3648, 0.01], ["B", 0.2874, 0.9589, 0.0295], ["B", 0.0991, 0.9955, 0.2348], ["Dy", 0.2955, 0.5456, 0.2248], ["Dy", 0.3185, 0.3874, 0.6935], ["O", 0.9841, 0.5959, 0.9808], ["O", 0.6459, 0.2764, 0.3648]]}, "structure_after_r2scan": {"lattice_angstrom": [[10.664, -0.942, 0.033], [-0.942, 12.693, -0.017], [0.033, -0.017, 11.742]], "sites_fractional": [["O", 0.9679, 0.2959, 0.0102], ["O", 0.9194, 0.6737, 0.1905], ["Dy", 0.7312, 0.7999, 0.2478], ["O", 0.6839, 0.0753, 0.9097], ["B", 0.2259, 0.8603, 0.1505], ["O", 0.4309, 0.2336, 0.6966], ["O", 0.8444, 0.414, 0.2086], ["B", 0.8399, 0.2039, 0.6631], ["B", 0.9532, 0.5206, 0.3995], ["O", 0.0802, 0.8215, 0.8197], ["O", 0.5171, 0.1654, 0.8666], ["O", 0.9729, 0.8325, 0.5505], ["B", 0.7013, 0.087, 0.0252], ["B", 0.9856, 0.7401, 0.6199], ["O", 0.867, 0.2464, 0.2933], ["B", 0.2466, 0.2729, 0.1514], ["O", 0.2204, 0.7812, 0.2289], ["Dy", 0.4979, 0.5917, 0.9834], ["O", 0.4027, 0.1535, 0.2965], ["B", 0.9223, 0.3448, 0.2469], ["O", 0.2091, 0.2159, 0.254], ["O", 0.0115, 0.4606, 0.4733], ["O", 0.7962, 0.1612, 0.068], ["B", 0.5307, 0.4786, 0.6288], ["O", 0.9, 0.7332, 0.724], ["O", 0.6113, 0.9212, 0.2741], ["B", 0.5467, 0.676, 0.5819], ["O", 0.8737, 0.8463, 0.8781], ["O", 0.8192, 0.7744, 0.3995], ["O", 0.3345, 0.8995, 0.0928], ["O", 0.0359, 0.5812, 0.3229], ["B", 0.0953, 0.6261, 0.0101], ["B", 0.5776, 0.8459, 0.6923], ["O", 0.4226, 0.7552, 0.9319], ["O", 0.6259, 0.4509, 0.9747], ["O", 0.4078, 0.4572, 0.6536], ["B", 0.9111, 0.0114, 0.1326], ["B", 0.7687, 0.4668, 0.2803], ["O", 0.6165, 0.0825, 0.7184], ["O", 0.5895, 0.5804, 0.5843], ["B", 0.0044, 0.4252, 0.5881], ["O", 0.6829, 0.1038, 0.2866], ["B", 0.2898, 0.7258, 0.9107], ["Dy", 0.511, 0.3426, 0.254], ["O", 0.4696, 0.3596, 0.4424], ["O", 0.5377, 0.6785, 0.3221], ["B", 0.4241, 0.1982, 0.8033], ["O", 0.9385, 0.4682, 0.6675], ["B", 0.8473, 0.2577, 0.0202], ["O", 0.31, 0.0639, 0.0075], ["B", 0.3427, 0.3526, 0.4521], ["O", 0.6094, 0.6862, 0.1312], ["B", 0.4722, 0.8544, 0.8842], ["B", 0.6962, 0.5132, 0.8896], ["O", 0.4226, 0.5693, 0.1726], ["O", 0.0917, 0.5869, 0.1324], ["O", 0.1626, 0.4055, 0.827], ["O", 0.8162, 0.9786, 0.2085], ["O", 0.2115, 0.7022, 0.9992], ["O", 0.8876, 0.098, 0.6398], ["O", 0.8637, 0.2432, 0.7654], ["B", 0.8943, 0.7613, 0.4841], ["B", 0.012, 0.6139, 0.2143], ["O", 0.4546, 0.6947, 0.5094], ["O", 0.7848, 0.24, 0.5723], ["O", 0.6254, 0.4198, 0.6463], ["B", 0.1492, 0.7597, 0.7544], ["Dy", 0.7833, 0.5651, 0.6777], ["O", 0.0251, 0.0566, 0.1762], ["O", 0.6537, 0.482, 0.2521], ["O", 0.9095, 0.6618, 0.5386], ["Dy", 0.484, 0.0121, 0.3618], ["Dy", 0.5915, 0.2657, 0.5499], ["O", 0.6028, 0.7488, 0.6577], ["B", 0.922, 0.7147, 0.0806], ["B", 0.522, 0.6403, 0.2084], ["B", 0.9534, 0.0992, 0.5491], ["O", 0.3624, 0.8617, 0.3723], ["O", 0.311, 0.3711, 0.1612], ["O", 0.1163, 0.9034, 0.1336], ["O", 0.2317, 0.2189, 0.0505], ["Dy", 0.9457, 0.3863, 0.8514], ["O", 0.8262, 0.5034, 0.3835], ["O", 0.0924, 0.5371, 0.9337], ["B", 0.5703, 0.0296, 0.6226], ["B", 0.9508, 0.7995, 0.8096], ["O", 0.1086, 0.7226, 0.6516], ["B", 0.8784, 0.8775, 0.9873], ["B", 0.4377, 0.6806, 0.3969], ["O", 0.6371, 0.0169, 0.0999], ["O", 0.5641, 0.9205, 0.613], ["O", 0.2693, 0.2715, 0.5113], ["Dy", 0.0918, 0.2897, 0.4173], ["O", 0.8111, 0.5017, 0.851], ["O", 0.2607, 0.7376, 0.7987], ["O", 0.7623, 0.3221, 0.9739], ["O", 0.2207, 0.0299, 0.2595], ["O", 0.637, 0.5895, 0.8432], ["O", 0.0495, 0.3721, 0.2562], ["O", 0.5359, 0.0817, 0.5307], ["O", 0.3171, 0.533, 0.9218], ["B", 0.1975, 0.4924, 0.8945], ["B", 0.6871, 0.0083, 0.2141], ["B", 0.2792, 0.1334, 0.2723], ["O", 0.901, 0.9803, 0.0196], ["B", 0.2863, 0.1618, 0.9734], ["O", 0.0736, 0.3446, 0.6022], ["O", 0.8547, 0.7993, 0.0737], ["O", 0.3094, 0.2014, 0.8633], ["O", 0.0225, 0.1166, 0.4631], ["O", 0.2744, 0.4183, 0.3926], ["O", 0.3166, 0.6727, 0.3503], ["O", 0.5743, 0.2961, 0.0904], ["B", 0.2997, 0.778, 0.3199], ["B", 0.6068, 0.1069, 0.8319], ["O", 0.5663, 0.8619, 0.8066], ["O", 0.4218, 0.9436, 0.9107], ["B", 0.7366, 0.2079, 0.311], ["B", 0.6526, 0.3512, 0.0173], ["B", 0.355, 0.9705, 0.0038], ["B", 0.1189, 0.9989, 0.1887], ["Dy", 0.229, 0.5035, 0.2435], ["Dy", 0.263, 0.3283, 0.6942], ["O", 0.985, 0.6797, 0.9946], ["O", 0.6584, 0.2699, 0.3578]]}, "run_times": ["r²SCAN and HSE06 on the channel's crystal in our DFT code (8 atoms): 8 s on 16 vCPUs (Intel Xeon).", "melt, quench and vibrations of the glass with PET-MAD, 6 runs (125 atoms): 2,394 to 2,657 s each on 4 vCPUs (AMD EPYC).", "r²SCAN relaxation of the glass in our DFT code, 6 runs (125 atoms): 428 to 557 s each on 16 vCPUs (AMD EPYC, Intel Xeon).", "levels of the glass in our DFT code, once with HSE06 and twice with dielectric-dependent PBE0, 6 runs (125 atoms): 253 to 632 s each on 16 vCPUs (AMD EPYC, Intel Xeon).", "melt and quench of the insulator on the channel with PET-MAD, 10 runs (295 atoms): 1,075 to 2,042 s each on 16 vCPUs (AMD EPYC, Intel Xeon).", "r²SCAN relaxation of the stack in our DFT code, 10 runs (391 atoms): 254 to 559 s each on 16 vCPUs (AMD EPYC, Intel Xeon)."]}